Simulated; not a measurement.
{"formula": "LaYPtGa", "space_group": "Amm2", "property": "electric field gradients and quadrupole couplings", "method": {"name": "r²SCAN", "program": "dft", "known_error": "These runs use's own PAW data, which differ from the ground state's."}, "notes": ["The gradients are for atoms at rest. Vzz is the tensor's principal value of largest size. A coupling is the size of eQVzz/h, for the isotope's tabulated quadrupole moment Q (Stone, IAEA, INDC(NDS)-0833, 2021).", "Spin–orbit coupling is left out, which can move the gradients at and beside Pt. In our tests it moved some heavy elements' by next to nothing, and Bi's in Bi₂Se₃ by over half.", "We haven't compared a gradient at Pt with measurement, so the known error doesn't cover it."], "caution": "Some of these results are doubtful; see the notes after them.", "structure": {"cell": {"a": 4.454, "b": 4.314, "c": 10.368}, "sites": [["La", "2a", 0, 0, 0], ["Y", "2b", 0.5, 0, 0.2825], ["Pt", "2a", 0, 0, 0.7208], ["Ga", "2b", 0.5, 0, 0.5811]], "relaxed_in": "r²SCAN", "starting_structure": "a calculated one from the Alexandria database"}, "values": {"sites": {"La": {"Vzz_1e21_V_per_m2": 6.16, "asymmetry": 0.31, "isotope": "139La", "quadrupole_coupling_size_MHz": 30.7, "highest_NQR_line_MHz": 6.51}, "Y": {"Vzz_1e21_V_per_m2": 2.27, "asymmetry": 0.65}, "Pt": {"Vzz_1e21_V_per_m2": -33.9, "asymmetry": 0.79, "Vzz_axis": "along a"}, "Ga": {"Vzz_1e21_V_per_m2": -1.16, "asymmetry": 0.66, "isotope": "69Ga", "quadrupole_coupling_size_MHz": 4.8, "highest_NQR_line_MHz": 2.57}}}, "ground_state": {"method": "r²SCAN", "program": "dft", "energy_above_hull_meV_per_atom": 74, "magnetic_order": "none"}, "notes_on_the_results": {"notes": ["By Löwdin's projections in the DFT code, Pt's d orbitals hold 8.97 electrons, and dxy + dx²−y² − (dxz + dyz)/2 − dz² is +0.03, with z along the axis of Vzz. These counts move charge from anions to cations, so they compare only between sites with like neighbours, and to about 0.03 electron. A positive imbalance makes Vzz more positive, but uneven p orbitals, which aren't counted, often outweigh it.", "The gradient at Pt is what is left of large parts that cancel.", "At La, Y and Ga, a coarser mesh of k-points may change the gradient by up to a quarter, or by 0.04 × 10²¹ V/m² where it is small."]}, "run_times": {"this_property": ["r²SCAN single point with electric field gradients (4 atoms, 10,164 k-points): 5.5 min on 4 vCPUs (Intel Xeon).", "r²SCAN single point with electric field gradients on a coarser k-mesh as a check (4 atoms, 3,840 k-points): 62 s on 4 vCPUs (Intel Xeon).", "r²SCAN single point (4 atoms, 2,304 k-points): 65 s on 4 vCPUs (AMD EPYC).", "Together these used 30 vCPU-minutes."]}}